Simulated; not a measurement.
{"what": "The least recoil energy that knocks O off a surface, as in sputtering and in the ion step of plasma atomic layer etching", "surface": "bare TiN(100), then modified (added O: 12 in the cell, or 16.8 per nm²)", "kick": "It's given to the O atom, along the outward normal.", "series": "Other records change the material, its ending, the modifier, its coverage, the kicked atoms or the angle.", "method": "Born–Oppenheimer molecular dynamics in plane-wave PAW DFT, with r²SCAN in VASP, a cutoff of 400 eV and no dipole correction. It has a shifted 2×2 mesh, Gaussian smearing of 0.2 eV, whose free energy it follows, and the PAW files N, O and Ti_pv.", "search": "The kicked atoms are given one common velocity, and the rest start still, at 0 K. Velocity Verlet moves them on VASP's forces, with no thermostat and a time step that keeps each move under about 0.1 Å. As bonds stretch, the electrons are solved again from spin-polarised starts, and a lower state is taken. A trial near the threshold then goes back to about where that state became the lower. The energy that it still gains is added to the outward motion of the kicked atoms and their ligands. A trial ends once the leading atom has turned back, or has come clear, with whatever it carries, by 2.5 Å more than the covalent radii's sum and at least 4 Å, or by 0.8 Å less once it's over the whole slab and pulled by under 0.2 eV/Å. One that does neither in 1.6 ps or 700 steps, or that nears the slab's next image, counts as not leaving. One that is clear counts as leaving if it has energy to spare. That is its kinetic energy along the normal, less the binding that remains and the numerical drift of the total energy, of which a hot molecule, or one with atoms that weren't kicked, is charged only its rise's share. The binding comes from the slab and the fragment calculated apart, each neutral and as it stands. Kicks are tried until one that takes it off and one that doesn't lie within 6%. That assumes that a stronger kick never does less, which can fail where the atom runs into others or can take them with it. Where that seemed likely, a weaker kick was tried too.", "limits": "This is one site and one direction, and counts only the first flight. What leaves is taken to be neutral, and the electrons stay in their lowest state that was found. Their total spin is free to change, which a real flight may be too quick for, and would then cost more. There are no vibrations, which would spread the threshold, and no spin–orbit coupling, which would lower it for a heavy open-shell atom. It isn't the ion energy at which sputtering begins, since an ion passes on only part of its energy, and that has to be turned outwards.", "check_against_measurements": "Three thresholds in r²SCAN were checked against electron-beam damage. A threshold's largest part is the energy to free an atom, which was checked by 24 elements' cohesive energies, without zero-point or spin–orbit terms. In r²SCAN those are a mean of 0.36 eV (6%) off, and the differences between elements 0.51 eV (25%), of which 94% have the right sign. The three thresholds meet the marks that were set beforehand, and those differences miss theirs, of 20%. Neither check has a surface of this sort, so it's unchecked.", "slab": "Ti₃₂N₃₂O₁₂, over 71 Å². The slab was cut from the bulk crystal, with 4 atomic layers. The lowest 2 are held at the bulk's places. The modified layer is the lowest, in r²SCAN+rVV10 in our DFT code, of those that learned potentials proposed after 16,391 trial structures. A plasma leaves a layer that is less ordered, and often thicker. Its lattice is r²SCAN+rVV10's, from our DFT code. Its free atoms were relaxed in r²SCAN in VASP, to a largest force of 0.04 eV/Å.", "threshold_in_r²SCAN": {"eV": 10.1, "between_eV": [10.01, 10.56], "found": "where the spare energy vanishes, by interpolation", "the_O_leaves_just_above_it_as": "O", "ratio_to_the_frozen_removal_energy": 1.17}, "the_kicked_atoms": {"about": "In r²SCAN, before the kick. Bonds are judged by distance, up to 1.25 times the covalent radii's sum, but none is counted between a compound's cations, and only one for an H on a non-metal. Bader's charges scatter by about 0.1 e between like atoms.", "kicked_mass_Da": 16.0, "depth_of_the_O_under_the_highest_atom_Å": 3.24, "bonds_to_the_rest_Å": {"O–Ti": [1.8, 1.91]}, "Bader_charges_e": {"the_kicked_O": -1.09, "mean_of_the_atoms_that_hold_it": {"Ti": 2.1}}}, "frozen_removal_energy": {"about": "The energy to take the kicked atoms far away with every atom frozen, theirs and the slab's, as single points on the r²SCAN structure. The slab and the free atoms are each neutral, and each the lowest that a few starting spins led to. The other methods start from r²SCAN's electronic states, and only rVV10 has long-range dispersion. Nothing relaxes, so it's more than a desorption energy.", "eV": {"r²SCAN": 8.65, "r²SCAN+rVV10": 8.74, "PBEsol": 9.0, "RPBE": 8.07}, "the_methods": "agree that it costs energy", "spread_eV": 0.94, "spread_%_of_r²SCAN's": 10.8, "moments_in_r²SCAN_μB": {"free O": 2, "the slab that is left": 1.47}, "note": "The slab that is left has 1.4 μB in PBEsol and 1.3 μB in RPBE."}, "trials_in_r²SCAN": [{"kick_eV": 10.01, "outcome": "O comes clear, but would fall back", "after_fs": 125, "steps_calculated": 65, "highest_rise_Å": 4.5, "kinetic_energy_along_the_normal_eV": 0.31, "binding_that_remains_eV": 0.37, "spare_eV": -0.15, "gained_by_changes_of_spin_state_eV": 0.02, "drift_of_the_total_energy_%_of_the_kick": 0.8}, {"kick_eV": 10.56, "outcome": "O leaves", "after_fs": 89, "steps_calculated": 57, "highest_rise_Å": 4.54, "kinetic_energy_along_the_normal_eV": 0.98, "binding_that_remains_eV": 0.42, "spare_eV": 0.47, "gained_by_changes_of_spin_state_eV": 0.02, "drift_of_the_total_energy_%_of_the_kick": 0.9}, {"kick_eV": 12.41, "outcome": "O leaves", "after_fs": 69, "steps_calculated": 62, "highest_rise_Å": 5.06, "kinetic_energy_along_the_normal_eV": 3.03, "binding_that_remains_eV": 0.4, "spare_eV": 2.57, "gained_by_changes_of_spin_state_eV": 0.03, "drift_of_the_total_energy_%_of_the_kick": 0.6}], "the_slowest_flight_that_left": {"about": "In r²SCAN, after the kick of 10.56 eV. The rise, the kinetic energy and the pull are along the normal, for the centre of mass of the kicked atoms with any ligands that hung on them, less any that have broken away. Their moment is that within the PAW spheres, which hold only part of it.", "columns": ["fs", "rise_Å", "kinetic_energy_eV", "the_cell's_potential_energy_eV", "pull_back_eV_per_Å", "moment_μB"], "rows": [[4.87, 0.54, 9.2, 1.36, 4.43, 0.0], [10.35, 1.07, 6.43, 3.98, 5.61, 0.0], [15.91, 1.51, 4.14, 6.02, 4.18, 0.6], [24.33, 2.03, 2.56, 7.5, 2.34, 0.87], [34.95, 2.56, 1.62, 8.27, 1.14, 1.03], [47.65, 3.07, 1.2, 8.62, 0.5, 1.15], [59.4, 3.5, 1.04, 8.66, 0.26, 1.24], [74.39, 4.02, 0.99, 8.44, -0.03, 1.26], [89.49, 4.54, 0.98, 8.63, 0.0, 1.32]], "hardest_pull_eV_per_Å": 5.61, "at_a_rise_of_Å": 1.07, "as_O_comes_clear": {"angle_from_the_normal_deg": 15, "kinetic_energy_of_its_sideways_motion_eV": 0.07, "kinetic_energy_of_the_slab_eV": 0.98, "largest_move_of_an_atom_of_the_slab_Å": 0.86}}, "least_energy_of_a_particle_that_could_give_the_kick": {"about": "By the kinematics of one elastic head-on collision, from the r²SCAN threshold. They hold only for one direct hit from behind the atom, as by an electron that has crossed a thin foil, and aren't thresholds for a plasma's ions.", "an_ion_eV": {"He": 15.8, "Ne": 10.3, "Ar": 12.4, "Kr": 18.8, "Xe": 26.2}, "an_electron_keV": 69.3}, "tests_of_the_method": {"The frozen removal energy in r²SCAN on a shifted 4×4 mesh": {"eV": 8.61, "difference_eV": -0.04, "difference_%": -0.5}}, "structure": {"about": "In Å, with atoms counted from 0.", "cell": [[8.449, 0.0, 0.0], [0.0, 8.449, 0.0], [0.0, 0.0, 25.7]], "symbols": ["Ti", "Ti", "Ti", "Ti", "Ti", "Ti", "Ti", "Ti", "N", "N", "N", "N", "N", "N", "N", "N", "Ti", "Ti", "Ti", "Ti", "Ti", "Ti", "Ti", "Ti", "N", "N", "N", "N", "N", "N", "N", "N", "Ti", "Ti", "Ti", "Ti", "N", "N", "N", "N", "Ti", "Ti", "Ti", "Ti", "N", "N", "N", "N", "Ti", "Ti", "Ti", "Ti", "N", "N", "N", "N", "Ti", "Ti", "Ti", "Ti", "N", "N", "N", "N", "O", "O", "O", "O", "O", "O", "O", "O", "O", "O", "O", "O"], "positions": [[2.112, 4.224, 2.0], [4.224, 6.336, 2.0], [2.112, 0.0, 2.0], [4.224, 2.112, 2.0], [6.336, 4.224, 2.0], [0.0, 6.336, 2.0], [6.336, 0.0, 2.0], [0.0, 2.112, 2.0], [4.224, 4.224, 2.0], [6.336, 6.336, 2.0], [4.224, 0.0, 2.0], [6.336, 2.112, 2.0], [0.0, 4.224, 2.0], [2.112, 6.336, 2.0], [0.0, 0.0, 2.0], [2.112, 2.112, 2.0], [4.224, 4.224, 4.112], [6.336, 6.336, 4.112], [4.224, 0.0, 4.112], [6.336, 2.112, 4.112], [0.0, 4.224, 4.112], [2.112, 6.336, 4.112], [0.0, 0.0, 4.112], [2.112, 2.112, 4.112], [6.336, 4.224, 4.112], [0.0, 6.336, 4.112], [6.336, 0.0, 4.112], [0.0, 2.112, 4.112], [2.112, 4.224, 4.112], [4.224, 6.336, 4.112], [2.112, 0.0, 4.112], [4.224, 2.112, 4.112], [6.339, 4.283, 6.406], [0.001, 6.334, 6.34], [6.337, -0.055, 6.279], [0.001, 2.11, 6.446], [0.009, 4.233, 6.179], [2.113, 6.34, 6.225], [-0.005, -0.01, 6.184], [2.112, 2.112, 6.275], [-1.0, 5.083, 9.474], [1.085, 7.532, 9.443], [-0.055, 2.058, 10.315], [2.111, 2.15, 8.464], [2.165, 4.119, 8.283], [8.501, 10.456, 13.814], [4.334, 2.018, 12.704], [4.223, 2.066, 8.389], [10.563, 4.282, 6.409], [4.224, 6.334, 6.34], [10.562, -0.053, 6.28], [4.225, 2.111, 6.446], [4.232, 4.233, 6.18], [6.337, 6.34, 6.225], [4.219, -0.01, 6.184], [6.336, 2.112, 6.274], [3.222, 5.083, 9.477], [5.309, 7.529, 9.441], [4.196, 2.062, 10.314], [6.336, 2.151, 8.451], [6.39, 4.119, 8.28], [12.95, 10.46, 13.802], [8.435, 2.014, 12.705], [8.447, 2.065, 8.389], [10.591, 2.011, 10.339], [6.287, 0.075, 8.22], [0.009, 6.347, 8.385], [2.062, 0.075, 8.22], [8.318, 3.951, 10.576], [0.159, 0.126, 10.533], [4.387, 8.574, 10.531], [4.232, 6.344, 8.385], [2.123, 6.309, 10.301], [-2.093, 2.012, 10.34], [6.349, 6.308, 10.3], [4.096, 3.954, 10.577]], "held_atoms": [0, 1, 2, 3, 4, 5, 6, 7, 8, 9, 10, 11, 12, 13, 14, 15, 16, 17, 18, 19, 20, 21, 22, 23, 24, 25, 26, 27, 28, 29, 30, 31], "kicked_atoms": [68], "direction_of_the_kick": [0, 0, 1], "moves_of_over_0.2_Å_by_the_end_of_the_trial_at_10.56_eV": {"Ti 42": [0.05, -0.27, 0.12], "N 45": [0.09, -0.81, 0.28], "Ti 59": [0.16, 0.1, 0.19], "N 62": [0.13, -0.52, 0.32], "N 63": [0.01, 0.03, 0.22], "O 68": [-0.65, 0.23, 4.54], "O 69": [-0.2, -0.2, 0.0], "O 70": [0.19, 0.1, -0.02], "O 73": [0.26, 0.42, 0.17]}}, "run_times": ["r²SCAN relaxation in VASP (76 atoms): 2,101 s on 32 vCPUs (AMD EPYC).", "single point in VASP (r²SCAN), 7 runs (75 to 76 atoms): 247 to 1,387 s each on 32 vCPUs (AMD EPYC, Intel Xeon).", "single points of a free atom or molecule in VASP, in several spin states (r²SCAN) (1 atoms): 37 s on 16 vCPUs (AMD EPYC).", "a leg of a r²SCAN trajectory in VASP, 16 runs (76 atoms): 2,120 to 12,745 s each on 32 vCPUs (AMD EPYC, Intel Xeon).", "single points in VASP (r²SCAN, r²SCAN+rVV10, PBEsol, RPBE), 2 runs (75 to 76 atoms): 380 to 766 s each on 32 vCPUs (AMD EPYC, Intel Xeon).", "single points of a free atom or molecule in VASP, in several spin states (r²SCAN, r²SCAN+rVV10, PBEsol, RPBE) (1 atoms): 45 s on 16 vCPUs (AMD EPYC).", "r²SCAN single point in VASP, with Bader's charges by critic2 (76 atoms): 336 s on 32 vCPUs (Intel Xeon)."]}